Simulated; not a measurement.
{"formula": "Mn2Pt8Zn", "space_group": "C2/m", "property": "magnetic ground state among collinear orders", "method": {"name": "r²SCAN", "program": "dft", "known_error": "On metals of V to Ni other than oxides and halides in our tests, it told rightly whether a magnet has a net moment or is an antiferromagnet in 82 of 96, made strong magnets' net moments 14% too large on average, and gave moments to 13 of 22 that have no magnetic order. Its competing phases and elements may have used any of our builds. Put on one zero, their energies agreed within 0.13 meV per atom in nine of ten, but about one magnetic run in fifty ended in another state."}, "notes": ["The moments are spins alone, and a site's is that within a sphere whose radius is about 0.4 of its atom's shortest bond.", "A label such as Pt1 counts that element's sites, in the structure's order.", "The values with spin–orbit coupling rest on a further run, with no atom moved and the spins started along c. All the others leave it out.", "Plain r²SCAN's moments in the antiferromagnetic metals that we tested were about right where the measured ones are large, but 1 to 2 μB too high where those are about 2 μB or less. Plain r²SCAN also gives moments, small or large, to many metals that have no magnetic order."], "caution": "Some of these results are doubtful; see the notes after them.", "structure": {"cell": {"a": 14.023, "b": 3.931, "c": 6.201, "beta": 105.83}, "sites": [["Mn", "4i", 0.2739, 0, 0.3559], ["Pt", "4i", 0.0955, 0, 0.4531], ["Pt", "4i", 0.18, 0, 0.9158], ["Pt", "4i", 0.3606, 0, 0.8091], ["Pt", "4i", 0.4539, 0, 0.2743], ["Zn", "2a", 0, 0, 0]], "relaxed_in": "r²SCAN", "starting_structure": "a calculated one from the Alexandria database"}, "values": {"magnetic_order": "antiferromagnetic", "kind_of_order_is_decided_in_this_method": true, "net_moment_μB_per_formula_unit": 0.0, "site_moments_μB": {"Mn": [4.0, -4.0], "Pt1": [0.04, -0.04], "Pt3": [0.07, -0.07], "Pt4": [0.05, -0.05]}, "with_spin_orbit": {"sizes_of_spin_moments_μB": {"Mn": 3.98}}, "without_it_on_the_same_k_points": {"sizes_of_spin_moments_μB": {"Mn": 4.0}}, "list_of_orders": [{"order": "the ground state's order (spins opposed in all of the Mn–Mn pairs at 2.89 Å, all at 4.68 Å and all at 6.10 Å)", "energy_meV_per_magnetic_atom": -79}, {"order": "spins opposed in all of the Mn–Mn pairs at 2.89 Å, all at 4.68 Å and none at 6.10 Å", "energy_meV_per_magnetic_atom": -75}, {"order": "spins opposed in none of the Mn–Mn pairs at 2.89 Å, all at 4.68 Å and all at 6.10 Å", "energy_meV_per_magnetic_atom": -73}, {"order": "spins opposed in all of the Mn–Mn pairs at 2.89 Å, none at 4.68 Å and all at 6.10 Å", "energy_meV_per_magnetic_atom": -67}, {"order": "parallel spins", "energy_meV_per_magnetic_atom": 0}]}, "ground_state": {"method": "r²SCAN", "program": "dft", "energy_above_hull_meV_per_atom": 73}, "notes_on_the_results": {"notes": ["By their coarse meshes of k-points, the list's energies can be several meV off.", "Spins are opposed in all of the Mn–Mn pairs at 2.86 Å and in none at 3.93 Å. The spins form alternating (001) layers, 1.7 to 4.2 Å apart.", "This is the lowest state found from 12 collinear starts. The list's distances and energies, per Mn, are from rougher runs with fewer k-points, on the structure relaxed from parallel spins. With the two compared states relaxed and with the full k-points, this state lies 88 meV per Mn below parallel spins. The list leaves out further states, from −66 up."]}}